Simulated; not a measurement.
{"formula": "AgIO3", "space_group": "Pbca", "property": "the band gap as a Kohn–Sham gap plus an explicit derivative discontinuity", "method": {"name": "the GLLB-SC potential, starting from the crystal as relaxed in r²SCAN+rVV10", "program": "GPAW 26.7.0", "run_in": "GLLB-SC", "in_general": "Kuisma and colleagues' potential (2010) models exact exchange, and jumps when an electron is added. It runs self-consistently on the ground state's structure, in any antiferromagnetic order, without spin–orbit coupling. Against measured gaps (Tran and Blaha's list, 2017), at measured cells, ours err by 0.35 eV without bias for 29 common s–p semiconductors. They average 0.8 eV too high for 19 wide-gap insulators, and 0.9 too low for four copper(I) compounds. GPAW gives the levels and the discontinuity, and our own scripts find the band edges. Any check in JDFTx uses pseudopotentials from an atomic solver of our own, since it can't read GPAW's files."}, "structure": {"cell": {"a": 5.367, "b": 7.411, "c": 15.127}, "sites": [["Ag", "8c", 0.2399, 0.1543, 0.2109], ["I", "8c", 0.2243, 0.5969, 0.9189], ["O", "8c", 0.0133, 0.7099, 0.4137], ["O", "8c", 0.0164, 0.5778, 0.0878], ["O", "8c", 0.1719, 0.0968, 0.8037]], "relaxed_in": "r²SCAN+rVV10", "starting_structure": "a calculated one from the Materials Project"}, "values": {"band_gap_in_GLLB-SC_in_eV": 4.19, "excess_of_the_least_direct_gap_over_the_band_gap_in_GLLB-SC_in_eV": 0.07}, "notes_on_the_results": {"notes": ["Band gap in GLLB-SC, by GPAW, on the structure that r²SCAN+rVV10 gave: 4.19 eV, indirect, from a point near k = (0, 0.33, 0) to Γ. At their nearest, the two edges' k-points lie 0.28 Å⁻¹ apart. The least direct gap is 4.26 eV, at a point near k = (0, 0.07, 0). Here k is in the reciprocal axes of the conventional cell.", "The Kohn–Sham levels lie 2.94 eV apart, and the derivative discontinuity raises the empty ones by 1.25 eV.", "Band gap in r²SCAN+rVV10 itself, by our DFT code in the ground state: 2.68 eV, indirect, from a point near k = (0, 0.27, 0) to Γ."]}, "run_times": {"this_calculation": ["GPAW, GLLB-SC ground state and band-edge search (40 atoms, 18 k-points): 69 min on 16 vCPUs (Intel Xeon)."]}}